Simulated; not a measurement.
{"formula": "Ni3Cu", "space_group": "Pmm2", "property": "plasma frequency and Fermi velocity", "method": {"name": "r²SCAN", "program": "The DFT code and BoltzTraP2 26.3.1", "known_error": "In our tests on 28 metals, its plasma frequencies missed the measured ones by 13% in the median and were mostly too high, most of all in the magnets Fe and FeSn, at 1.7 and 2.6 times the measured."}, "notes": ["BoltzTraP2 interpolated the bands from 720 irreducible k-points. The sums over the Fermi surface are at 300 K, without spin–orbit coupling. The plasma frequency is Drude's, unscreened. All electrons are taken to have one mean free path λ, which isn't calculated. Correlations that make electrons heavier are left out.", "These are the figures of the magnetic order that is given, and can change much with that order.", "The remaining notes are on the crystal's structure and ground state.", "r²SCAN can give a metal moments that are too large, or that the real one lacks, and can choose the wrong order."], "caution": "The crystal's structure or ground state is in some doubt; see the notes after the results.", "values": {"plasma_frequency_eV": 6.05, "rms_fermi_velocity_1e5_m_per_s": 4.12, "resistivity_times_mean_free_path_1e-16_ohm_m2": 7.24, "lowest_plasma_frequency_eV": 5.71, "highest_plasma_frequency_eV": 6.57, "resistivity_times_mean_free_path_along_best_axis_1e-16_ohm_m2": 5.66, "resistivity_times_mean_free_path_along_worst_axis_1e-16_ohm_m2": 8.46, "spin_polarisation_of_current_percent": 52}, "structure": {"cell": {"a": 2.463, "b": 4.054, "c": 4.301}, "sites": [["Ni", "1a", 0, 0, 0], ["Ni", "1b", 0, 0.5, 0.3255], ["Ni", "1c", 0.5, 0, 0.4945], ["Cu", "1d", 0.5, 0.5, 0.8259]], "relaxed_in": "r²SCAN", "starting_structure": "a calculated one from the Alexandria database"}, "ground_state": {"method": "r²SCAN", "program": "dft", "energy_above_hull_meV_per_atom": 65, "magnetic_order": "ferromagnetic"}, "notes_on_the_results": {"notes": ["The plasma frequency is 6.57 eV along a, 5.83 along c and 5.71 along b, with a root mean square of 6.05.", "The resistivity times λ is 5.66 × 10⁻¹⁶ Ω m² along a, 8.37 along b and 8.46 along c, with a harmonic mean of 7.24.", "The mean plasma frequency is 5.27 eV for the majority spin and 2.97 eV for the minority spin, which add in squares. In these sums the two spins have 0.16 and 0.73 states per eV and atom, with root-mean-square velocities of 8.52 and 2.23 × 10⁵ m/s. With one relaxation time, the current's spin polarisation is 52%, in favour of the majority spin.", "The remaining notes are on the crystal's structure and ground state.", "Another structure of this formula, one from Alexandria in space group R-3m, lies 39 meV per atom below the crystal."]}, "run_times": {"this_property": ["r²SCAN single point with band energies, 3 runs (4 atoms, 4,800 k-points, spin-polarised): from 26 s (bands at 287 k-points) to 36 s (bands at 720 k-points) on 16 vCPUs (AMD EPYC), summing to 93 s.", "BoltzTraP2, band interpolation and Boltzmann transport, 2 runs (4 atoms): 33 s (12 bands, 287 irreducible k-points) and 43 s (13 bands, 720 irreducible k-points) on 4 vCPUs (AMD EPYC).", "Together these used 30 vCPU-minutes."]}}